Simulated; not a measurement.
{"formula": "Eu2W3O12", "space_group": "C2/c", "property": "the electronic permittivity and Born charges in a chosen functional, on the same structure", "method": {"name": "the electrons' response, starting from the crystal as relaxed in r²SCAN", "program": "our DFT code", "settings": {"functional": "hse06"}, "run_in": "HSE06", "as_run": ["Our DFT code calculated the response to a field by perturbation theory in HSE06, on the structure from r²SCAN, in its magnetic order."], "by_quantity": ["birefringence: HSE06, on the structure from r²SCAN, of the electrons alone, at long wavelengths; in size", "electronic permittivity: HSE06, on the structure from r²SCAN", "refractive index: HSE06, on the structure from r²SCAN, of the electrons alone, at long wavelengths"], "in_general": "Perturbation theory in the chosen functional, with no U, gives the electrons' response to a uniform field, with local fields and exchange and correlation. The structure and magnetic order stay the ground state's, so a difference between functionals is the electrons' alone. Against about 20 crystals' measurements, the mean permittivity in PBEsol was typically 10% high, in r²SCAN 4% high and in HSE06 2% off, more at narrow gaps. Our DFT code, or in a repeat VASP, gives the permittivity and the Born charges, and our own scripts impose the crystal's symmetry and the charges' sum rule, and take square roots for the indices.", "caveats": ["In our test on EuS, HSE06's electronic permittivity was about two fifths above the measured one."]}, "notes": ["In our test on EuS, HSE06's electronic permittivity was about two fifths above the measured one."], "values": {"electronic_permittivity_in_HSE06": 3.76, "refractive_index_in_HSE06": 1.94, "birefringence_in_HSE06": 0.044}, "structure": {"cell": {"a": 7.678, "b": 11.409, "c": 11.497, "beta": 109.32}, "sites": [["Eu", "8f", 0.1642, 0.1234, 0.0926], ["W", "4e", 0, 0.8678, 0.25], ["W", "8f", 0.1458, 0.3925, 0.5543], ["O", "8f", 0.0554, 0.2833, 0.444], ["O", "8f", 0.0568, 0.4643, 0.9203], ["O", "8f", 0.1257, 0.2107, 0.8896], ["O", "8f", 0.1375, 0.0453, 0.4559], ["O", "8f", 0.1673, 0.0425, 0.7207], ["O", "8f", 0.2261, 0.3182, 0.6986]], "relaxed_in": "r²SCAN", "starting_structure": "a measured one from the Crystallography Open Database"}, "notes_on_the_results": {"notes": ["Our DFT code calculated the response to a field by perturbation theory in HSE06, on the structure from r²SCAN, in its magnetic order.", "Electronic permittivity ε∞, with the ions held: 3.76 along b, and from 3.68 to 3.85 in the plane of a and c, with a mean of 3.76. Well below the gap and above the vibrations, the mean gives a refractive index of 1.940, and the birefringence is 0.044.", "Born charges in e, as means over directions, with their range over an element's sites: Eu +4.59, W +4.87 to +5.25, O −2.34 to −1.76."]}, "run_times": {"this_calculation": ["Our DFT code, HSE06 single point (34 atoms, 18 k-points, spin-polarised): 38 min on 16 vCPUs (Intel Xeon).", "Our DFT code, HSE06 DFPT permittivity and Born charges with their ground state (34 atoms, 18 k-points, spin-polarised): 82 min on 32 vCPUs (AMD EPYC).", "Together these used 54 vCPU-hours."]}}